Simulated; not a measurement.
{"formula": "Sr2Ru7B8", "space_group": "P4_2/m", "property": "orbital make-up of the electronic states", "method": {"name": "r²SCAN, with Löwdin's projections of the states", "program": "our DFT code", "known_error": "In our tests on 61 crystals, our DFT code and VASP agreed within 0.05 eV on a centre and 1 point on a share nine times in ten, but another choice of orbitals often changes a share by 10 to 60% of itself, and typically moves a centre by 0.1 eV, or by 0.3 for an early metal's d and 0.7 for a metal's p."}, "notes": ["Our DFT code projects the states on free atoms' orbitals, made orthogonal by Löwdin's method, and our own script averages over energy, so counts and shares are approximate.", "A shell's centre is the mean energy of the middle 80% of its filled states, over all its element's atoms, and its marks are the means around their 10% and 90% points. Its count includes its share of the bonds, so a formally empty shell has one too.", "Energies are from the Fermi level, and states are counted down to −12 eV, or −17 for B 2p. A shell may have gaps between its marks, so its centre is a mean and needn't be a level. Weight in a distant band can pull a mark far out, and the centre too.", "Densities of states are of both spins, and are converged to about 5%, except beside narrow peaks and in dips. Those at the Fermi level are averaged over about 0.1 eV, so beside a steep edge they take in its tail.", "The rest of the states lies in shells that aren't named, such as most elements' outer s, or in no orbital, as between the atoms. Most metals' empty p shells aren't projected on, so their neighbours' counts and shares take in part of that weight.", "The empty d shell of Sr is projected on for the shares, and not for the counts.", "The d shell of Sr is wide enough to take in part of the neighbours' states, so its weight at the Fermi level can be too high."], "structure": {"cell": {"a": 6.437, "c": 10.168}, "sites": [["Sr", "4j", 0.1091, 0.268, 0], ["Ru", "2e", 0, 0, 0.25], ["Ru", "4j", 0.4064, 0.7133, 0], ["Ru", "8k", 0.2062, 0.6049, 0.2565], ["B", "4h", 0.5, 0.5, 0.1587], ["B", "4i", 0, 0.5, 0.4115], ["B", "8k", 0.1029, 0.276, 0.3297]], "relaxed_in": "r²SCAN", "starting_structure": "a measured one from the Crystallography Open Database"}, "values": {"filled_shells": {"Ru 4d": {"electrons_per_atom": 7.3, "centre_eV": -2.91, "lower_mark_eV": -6.2, "upper_mark_eV": -0.8}, "B 2p": {"electrons_per_atom": 2.4, "centre_eV": -4.58, "lower_mark_eV": -8.7, "upper_mark_eV": -1.7}}, "states_at_the_fermi_level_per_eV_per_atom": 0.28, "mean_states_per_eV_per_atom_in_ranges_from_the_fermi_level": {"−1.5 to 0 eV": 0.67, "−0.3 to 0 eV": 0.33, "0 to 0.3 eV": 0.25, "0 to 1.5 eV": 0.29}, "shares_at_the_fermi_level_percent": {"Ru 4d": 71, "B 2p": 16, "Sr 4d": 6, "the rest": 8}, "states_at_the_fermi_level_per_eV_per_atom_of_its_element": {"Sr 4d": 0.14, "Ru 4d": 0.49, "B 2p": 0.095}}, "ground_state": {"method": "r²SCAN", "program": "our DFT code", "energy_above_hull_meV_per_atom": 0, "magnetic_order": "none"}, "notes_on_the_results": {"notes": ["Within 1.5 eV of the Fermi level the density of states, per eV and atom and averaged over about 0.1 eV, is highest (1.07) at −1.20 eV. It stays above half of that from −1.78 to −0.53 eV, which reaches beyond those 1.5 eV. Within 1.5 eV of the Fermi level it is lowest (0.14) at +0.50 eV."]}, "run_times": {"this_property": ["Our DFT code, r²SCAN single point with density of states, 2 runs (34 atoms, 144 k-points, 700-point k-mesh for the density of states): 83 to 84 s each on 16 vCPUs (AMD EPYC).", "Of these, the runs added for the analysis of the shells (methods run: r²SCAN) used 22 vCPU-minutes.", "Of these, the runs added for the analysis of the Fermi level (methods run: r²SCAN) used 22 vCPU-minutes.", "A calculation may also rest on runs that weren't added for it."]}}